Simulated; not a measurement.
{"material": "amorphous Al₇₇Y₂₃ oxide", "family": "silicate glasses and oxynitrides", "design": {"base": "Al", "second": "Y", "second_percent": 23, "third": null, "third_percent": 0, "fourth": null, "fourth_percent": 0, "nitrogen": 0}, "nominal_atomic_percent": {"Al": 30.8, "O": 60.0, "Y": 9.2}, "method": "One cell of this glass, which learned potentials quenched from the melt and DFT then relaxed. One cell's values scatter about the glass's. Springs kept the hot anions from pairing. So fast a quench leaves more disorder than a real glass has, and the composition may really crystallise or unmix. VASP then calculated the cells in r²SCAN+rVV10 at one k-point, without spin. A cell counts as relaxed if no force is over 0.15 eV/Å. A learned potential proposes how the ions follow a strain or a field, and directions in which it slides are pinned. That can leave one cell's modulus a fifth too high. The moduli are Voigt's averages, an upper bound. Neighbours are counted within 1.32 times the cation's usual distance to its three nearest anions, and their means are over the cations. The mean bond length averages each kind of bond's median. The formation energy is from the elements' crystals and molecules, whose runs had their own cutoff and k-meshes, with no correction. The electrons' responses are plain r²SCAN's. The spectrum is of independent electrons on a finer mesh, with the empty bands raised by HSE06's shift. Tauc's line is fitted where α is 30,000 to 200,000 per cm, and no gap is given where it ends well below the cells' lowest transitions. The index is at 633 nm, from ε∞ in a finite field, with that spectrum's dispersion.", "check_against_measurements": {"summary": "Against measurements on dense films and bulk glasses of oxides and oxynitrides, this method's mean error, and its root-mean-square error in a change, were: density 1% low and 5% (45 cases); Young's modulus 18% low and 21% (29 cases); index 1% high and 3% (34 cases); dielectric constant κ 3% low and 37% (76 cases); Tauc gap 13% low and 23% (31 cases, and 1 with no value). Over amorphous materials of all sorts, they were 1% high and 2% for 50 bond lengths, and 1% high and 13% for 53 coordination numbers. No formation energy or thermal conductivity was compared.", "properties": {"density": {"bar": "met", "least_change_taken_as_resolved": "12%"}, "Young's modulus": {"bar": "missed, with an error in a change of 21% (23% among films), against a bar of 11% and 64% for predicting no change", "least_change_taken_as_resolved": "26%"}, "refractive index": {"bar": "missed, with an error in a change of 4.1% among films, against a bar of 3.5% and 19% for predicting no change", "least_change_taken_as_resolved": "7%"}, "dielectric constant κ": {"bar": "missed, with an error in a change of 37% (45% among films), against a bar of 15% and 90% for predicting no change", "least_change_taken_as_resolved": "45%"}, "Tauc gap": {"bar": "missed, with an error in a change of 23%, against a bar of 9% and 39% for predicting no change", "least_change_taken_as_resolved": "26%"}, "mean bond length": {"bar": "missed, with an error in a change of 2.7% among films, against a bar of 2% and 22% for predicting no change", "least_change_taken_as_resolved": "4%"}, "mean coordination number": {"bar": "missed, with an error in a change of 13% (15% among films), against a bar of 10% and 69% for predicting no change", "least_change_taken_as_resolved": "17%"}}}, "atoms_in_the_cell": {"Al": 31, "O": 60, "Y": 9}, "density_g_per_cm3": 3.629, "youngs_modulus_gpa": 117.384, "mean_coordination": 4.925, "mean_bond_length_angstrom": 1.936, "formation_energy_ev_per_atom": -3.371, "static_dielectric_constant": 10.442, "refractive_index": 1.738, "tauc_gap_ev": 5.768, "bulk_modulus_gpa": 105.185, "shear_modulus_gpa": 44.666, "electronic_dielectric_constant": 2.967, "hse06_gap_between_levels_at_gamma_ev": 5.468, "failures": [], "structure_from_the_learned_potential": {"cubic_cell_side_angstrom": 10.59, "positions_angstrom": {"Al": [[7.677, 5.769, 5.066], [5.047, 1.879, 5.101], [9.085, 0.469, 4.423], [2.078, 4.916, 8.502], [9.012, 2.331, 9.266], [6.181, 6.999, 7.378], [0.123, 7.062, 8.202], [0.86, 0.361, 2.089], [5.068, 2.85, 0.461], [10.005, 6.938, 2.46], [2.823, 4.306, 0.52], [10.066, 0.594, 7.038], [6.01, 1.606, 8.445], [1.872, 7.285, 0.033], [9.529, 4.024, 3.686], [0.32, 9.849, 9.688], [2.807, 0.21, 6.784], [3.559, 3.243, 6.928], [4.071, 0.906, 1.812], [7.637, 7.156, 9.816], [7.066, 7.577, 3.214], [2.012, 6.379, 2.944], [9.278, 5.019, 9.382], [5.257, 4.805, 9.207], [9.636, 2.522, 1.232], [7.597, 9.919, 8.575], [6.861, 1.928, 3.024], [8.643, 8.261, 6.296], [1.642, 1.916, 8.93], [3.059, 7.905, 6.94], [4.578, 7.945, 1.48]], "O": [[7.627, 8.913, 10.096], [8.195, 5.75, 0.101], [8.146, 7.418, 4.847], [6.139, 6.397, 9.045], [2.547, 0.297, 2.59], [4.005, 4.613, 8.024], [9.176, 9.831, 5.739], [5.5, 2.321, 6.908], [9.288, 1.664, 5.723], [6.642, 2.606, 4.622], [0.253, 5.294, 8.521], [4.631, 7.255, 6.693], [3.533, 7.349, 2.799], [6.598, 5.753, 3.677], [10.581, 9.968, 0.849], [1.924, 6.681, 7.451], [10.485, 10.441, 3.506], [2.715, 8.477, 5.283], [0.815, 8.148, 9.463], [1.76, 0.305, 9.697], [5.888, 3.095, 9.423], [3.815, 3.148, 5.145], [1.887, 3.927, 6.978], [7.806, 0.408, 3.197], [3.56, 2.752, 1.565], [5.092, 1.172, 3.306], [5.839, 10.458, 8.672], [4.685, 4.653, 0.306], [2.386, 5.743, 10.067], [7.808, 1.282, 8.212], [10.522, 1.816, 8.358], [4.659, 1.165, 0.13], [2.999, 1.683, 7.754], [0.587, 2.062, 1.877], [5.729, 8.251, 4.118], [9.562, 9.969, 8.422], [9.714, 3.611, 10.476], [1.081, 0.056, 6.416], [2.152, 4.87, 2.029], [4.716, 9.705, 1.666], [6.187, 7.203, 1.569], [2.156, 3.37, 9.723], [4.044, 0.436, 5.565], [2.601, 5.525, 4.479], [0.508, 6.962, 3.897], [3.464, 8.05, 0.099], [8.914, 4.589, 5.266], [6.621, 5.588, 6.409], [7.275, 8.46, 7.392], [0.919, 7.147, 1.507], [0.514, 3.744, 4.252], [8.642, 2.87, 2.706], [8.627, 8.051, 2.376], [9.184, 5.404, 2.647], [3.17, 9.403, 7.793], [8.744, 1.332, 0.217], [8.424, 3.822, 8.382], [10.253, 7.54, 6.537], [8.964, 6.815, 8.686], [6.373, 2.88, 1.622]], "Y": [[7.089, 4.953, 1.686], [0.781, 5.322, 5.78], [0.629, 8.921, 4.981], [8.429, 9.965, 1.284], [7.734, 3.055, 6.49], [2.359, 3.197, 3.405], [4.588, 6.332, 4.687], [3.931, 9.98, 9.746], [4.114, 9.607, 3.914]]}}, "structure_relaxed_by_dft": {"cubic_cell_side_angstrom": 10.591, "positions_angstrom": {"Al": [[7.685, 5.762, 5.066], [5.037, 1.879, 5.106], [9.08, 0.464, 4.426], [2.088, 4.924, 8.509], [9.001, 2.335, 9.266], [6.182, 7.0, 7.369], [0.133, 7.057, 8.194], [0.851, 0.348, 2.08], [5.078, 2.861, 0.468], [10.017, 6.945, 2.454], [2.82, 4.306, 0.522], [10.066, 0.595, 7.034], [5.996, 1.608, 8.459], [1.878, 7.293, 0.027], [9.54, 4.023, 3.691], [0.302, 9.845, 9.691], [2.801, 0.205, 6.786], [3.564, 3.233, 6.941], [4.078, 0.899, 1.813], [7.656, 7.165, 9.788], [7.076, 7.573, 3.217], [2.023, 6.382, 2.943], [9.288, 5.023, 9.382], [5.261, 4.81, 9.211], [9.623, 2.516, 1.233], [7.589, 9.926, 8.565], [6.86, 1.947, 3.036], [8.656, 8.254, 6.308], [1.625, 1.921, 8.933], [3.055, 7.903, 6.937], [4.588, 7.945, 1.476]], "O": [[7.632, 8.914, 10.081], [8.243, 5.791, 0.099], [8.157, 7.409, 4.858], [6.15, 6.396, 9.039], [2.545, 0.274, 2.569], [4.004, 4.607, 8.036], [9.172, 9.827, 5.737], [5.469, 2.323, 6.922], [9.275, 1.659, 5.73], [6.631, 2.61, 4.639], [0.264, 5.301, 8.555], [4.627, 7.248, 6.696], [3.542, 7.348, 2.796], [6.614, 5.743, 3.669], [10.553, 9.959, 0.849], [1.934, 6.67, 7.464], [10.483, 10.453, 3.509], [2.71, 8.478, 5.284], [0.802, 8.144, 9.465], [1.738, 0.308, 9.701], [5.901, 3.105, 9.431], [3.802, 3.147, 5.151], [1.889, 3.922, 6.995], [7.798, 0.422, 3.202], [3.563, 2.744, 1.558], [5.09, 1.181, 3.309], [5.83, 10.457, 8.665], [4.678, 4.655, 0.304], [2.4, 5.749, 10.076], [7.795, 1.285, 8.216], [10.512, 1.822, 8.355], [4.693, 1.165, 0.135], [2.989, 1.673, 7.768], [0.576, 2.051, 1.868], [5.74, 8.247, 4.122], [9.557, 9.979, 8.417], [9.689, 3.611, 10.486], [1.077, 0.061, 6.41], [2.149, 4.865, 2.032], [4.736, 9.706, 1.669], [6.197, 7.203, 1.571], [2.149, 3.367, 9.733], [4.037, 0.434, 5.566], [2.617, 5.524, 4.475], [0.521, 6.958, 3.891], [3.467, 8.064, 0.098], [8.916, 4.578, 5.268], [6.609, 5.586, 6.397], [7.265, 8.468, 7.38], [0.932, 7.152, 1.504], [0.524, 3.74, 4.258], [8.639, 2.88, 2.71], [8.635, 8.058, 2.384], [9.207, 5.405, 2.652], [3.155, 9.398, 7.797], [8.724, 1.33, 0.216], [8.427, 3.832, 8.38], [10.281, 7.553, 6.531], [8.956, 6.816, 8.63], [6.374, 2.9, 1.637]], "Y": [[7.134, 4.958, 1.677], [0.8, 5.318, 5.777], [0.626, 8.923, 4.968], [8.388, 9.969, 1.283], [7.726, 3.061, 6.496], [2.36, 3.185, 3.405], [4.604, 6.314, 4.691], [3.922, 9.992, 9.745], [4.124, 9.601, 3.918]]}}, "run_times": ["melt and quench on the learned potential PET-MAD-S 1.6, 6 runs (100 atoms): 2,880 to 4,367 s each on 4 vCPUs (AMD EPYC, Intel Xeon).", "r²SCAN+rVV10 relaxation in VASP, 6 runs (100 atoms): 228 to 473 s each on 16 vCPUs (AMD EPYC, Intel Xeon).", "r²SCAN response to a field in VASP, 4 runs (100 atoms): 593 to 1,290 s each on 16 vCPUs (AMD EPYC, Intel Xeon).", "r²SCAN+rVV10 force constants in VASP, 4 runs (100 atoms): 442 to 588 s each on 16 vCPUs (AMD EPYC, Intel Xeon).", "r²SCAN+rVV10 elastic constants in VASP, 6 runs (100 atoms): 570 to 870 s each on 16 vCPUs (AMD EPYC, Intel Xeon).", "HSE06 levels in VASP, 4 runs (100 atoms): 105 to 214 s each on 16 vCPUs (AMD EPYC, Intel Xeon).", "r²SCAN optical spectrum in VASP, 4 runs (100 atoms): 358 to 546 s each on 16 vCPUs (AMD EPYC, Intel Xeon)."]}